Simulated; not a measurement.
{"formula": "Ba2SrAl2As4", "space_group": "C2/m", "property": "band gap", "method": {"name": "HSE06, without phonons or spin–orbit coupling, but for the values that name the coupling", "program": "dft"}, "notes": ["HSE06's band edges were sought on its k-mesh, at points where the ground state's bands lie at or near their edges, and where its own levels pointed to a narrower gap. So a place that symmetry doesn't fix is usually taken from those bands, and is only rough.", "Coordinates of k are in the reciprocal axes of the conventional cell."], "structure": {"cell": {"a": 16.29, "b": 4.175, "c": 7.9, "beta": 110.69}, "sites": [["Ba", "4i", 0.124, 0, 0.5448], ["Sr", "2a", 0, 0, 0], ["Al", "4i", 0.3281, 0, 0.0263], ["As", "4i", 0.2123, 0, 0.1781], ["As", "4i", 0.4707, 0, 0.2592]], "relaxed_in": "r²SCAN+rVV10", "starting_structure": "a calculated one from the Alexandria database"}, "values": {"band_gap_eV": 0.76, "gap_type": "indirect", "valence_top_at": "near k = (1, 0.12, 0)", "conduction_bottom_at": "zone-boundary point k = (1, 0, 0)", "least_direct_gap_eV": 0.85, "least_direct_gap_at": "zone-boundary point k = (1, 0, 0)", "band_gap_with_spin_orbit_eV": 0.75}, "ground_state": {"method": "r²SCAN+rVV10", "program": "dft", "energy_above_hull_meV_per_atom": 25, "band_gap_eV": 0.5, "magnetic_order": "none"}, "notes_on_the_results": {"notes": ["At their nearest, the two edges' k-points lie 0.18 Å⁻¹ apart.", "The gap with spin–orbit coupling is HSE06's, less the 0.01 eV that the coupling takes from the gap in r²SCAN on this structure."], "on_the_method": {"known_error": "In our tests on 27 semiconductors to which it gave under 1 eV, HSE06 missed the measured gap by 0.2 eV on average."}}, "run_times": {"this_property": ["HSE06 single point with band energies (9 atoms, 80 k-points, bands at 3 k-points): 29 s on 16 vCPUs (AMD EPYC).", "r²SCAN single point, 2 runs (9 atoms): 10 s (36 k-points) and 16 s (160 k-points) on 4 vCPUs (AMD EPYC).", "r²SCAN single point with band energies (9 atoms, 96 k-points, bands at 178 k-points): 13 s on 16 vCPUs (AMD EPYC).", "r²SCAN single point with band energies, 2 runs (9 atoms, 96 k-points): 18 s (bands at 32 k-points) and 19 s (bands at 37 k-points) on 4 vCPUs (AMD EPYC).", "r²SCAN+SOC single point with band energies (9 atoms, 64 k-points, with a search for the band edges over many further k-points): 18 s on 16 vCPUs (AMD EPYC).", "Together these used 20 vCPU-minutes.", "Of these, the runs added for a study of the band edges with spin–orbit coupling (methods run: r²SCAN, r²SCAN+SOC) used 12 vCPU-minutes.", "A calculation may also rest on runs that weren't added for it."]}}